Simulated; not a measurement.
{"formula": "Ba3ZrTi2O9", "space_group": "P-3m1", "property": "refractive index and optical absorption", "method": {"name": "r²SCAN by independent particles, moved to HSE06's gap, without excitons, local fields, phonons or spin–orbit coupling", "program": "dft", "known_error": "In our tests on 54 crystals with direct gaps over 1.2 eV, it missed the refractive index measured below the gap by 3% on average, while Abbe numbers were about a quarter too high, and absorption near the edge was often only half the measured."}, "notes": ["The onsets share the error of HSE06's gap. In our tests on 25 oxides of early transition metals to which it gave 2 to 4 eV, HSE06 missed the measured gap, mostly an edge of absorption, by 0.4 eV on average, and was usually too wide.", "The remaining notes are on the crystal's structure and ground state.", "The gap in r²SCAN is typically 20 to 30% too narrow, by our tests."], "values": {"refractive_index_at_long_wavelengths": 2.2, "electronic_permittivity": 4.85, "refractive_index_at_589_nm": 2.28, "birefringence_at_long_wavelengths": 0.0, "birefringence_at_589_nm": 0.001, "abbe_number": 21, "onset_of_direct_absorption_at_1_per_μm_eV": 3.78, "onset_above_band_gap_eV": 0.18, "onset_of_direct_absorption_at_10_per_μm_eV": 4.18, "direct_absorption_at_589_nm_per_μm": 0, "efficiency_of_an_ideal_solar_cell_0.5_μm_thick_by_direct_absorption_percent": 0.3}, "structure": {"cell": {"a": 5.742, "c": 7.042}, "sites": [["Ba", "1a", 0, 0, 0], ["Ba", "2d", "1/3", "2/3", 0.3275], ["Zr", "1b", 0, 0, 0.5], ["Ti", "2d", "1/3", "2/3", 0.8375], ["O", "3e", 0.5, 0, 0], ["O", "6i", 0.1719, 0.8281, 0.674]], "relaxed_in": "r²SCAN", "starting_structure": "a calculated one from the Alexandria database"}, "ground_state": {"method": "r²SCAN", "program": "dft", "energy_above_hull_meV_per_atom": 6, "magnetic_order": "none"}, "notes_on_the_results": {"notes": ["Every transition is moved up by 1.05 eV, which makes the least direct gap 3.77 eV, as in HSE06. The band gap in HSE06 is 3.61 eV, and without phonons nothing is absorbed between the two.", "The transition across r²SCAN's least direct gap, at Γ, is weak: its Kane energy 2|p|²/m is 0.73 eV, as a mean over polarisations (0.73 across c and 0.74 along c). Several states lie at each end, and the Kane energy is summed over those at one end. The first transition at that point whose mean Kane energy is 1 eV or more lies 0.96 eV higher.", "The polarisations' onsets lie close together: their spread, from where one reaches 1 per μm to where all do, is 0.01 eV.", "Up to 11 eV, the mean ε₂, smoothed, has peaks of 6.1 at 5.7 eV, 4.8 at 7.6 eV, 4.4 at 8.4 eV and 4.7 at 10.1 eV."]}, "run_times": {"this_property": ["HSE06 single point with band energies (15 atoms, 4×4×4 k-mesh, bands at 1 k-point): 30 s on 16 vCPUs (AMD EPYC).", "r²SCAN single point with independent-particle optics, 2 runs (15 atoms, 100 k-points): 15 s (1 k-point for the optics, 54 empty bands) and 12 min (75 empty bands) on 4 vCPUs (AMD EPYC).", "Together these used 57 vCPU-minutes."]}}